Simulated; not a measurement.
{"fragment": "Ti(CH3CH(CH3)O)3(CH3C(CH3)O)", "formula": "TiC12H27O4", "face": "C49-TiSi₂(021)", "about": "Part of a network of reactions for the thermal atomic layer deposition of TiSi2 on itself. The slab was cut from the crystal at rev-vdW-DF2's lattice (a = 3.537, b = 13.585, c = 3.572 Å), and is 8.6 Å thick, with its lowest 56% of atoms held and Si outermost. In rev-vdW-DF2 it had the lowest surface energy, by only 0.1%, of 34 endings of 9 low-index faces that aren't polar, each in its smallest cell, at chemical potentials midway between those of the film's equilibria with its two neighbouring solids. In rev-vdW-DF2's tests of this slab with Cl, CO and an adatom, a finer k-mesh than the energies' moved an energy of adsorption by up to 0.010 eV (0.7%), a wider cell (where the site was the same) by 0.01 eV (0.8%), and more held layers by 0.04 eV (3.3%), where the percentages are of those energies' mean size. By rev-vdW-DF2's static energies this ending would take up more Si even at the film's Si-poor limit, so a lone fragment here binds to a face that would probably be partly covered. The solid TiSi2 of a cycle's reactions is the usual form, against which this one's static energy is -0.015 eV an atom in rev-vdW-DF2. The film is taken to be this form of the crystal, though it may grow in another, or be amorphous.", "method": "Plane-wave PAW DFT. rev-vdW-DF2 made the structures and vibrations, from starts that learned potentials proposed, and r²SCAN+rVV10, optB88-vdW and RPBE are single points on those structures. optB88-vdW is close kin to rev-vdW-DF2, so their agreement shows little, and RPBE has no dispersion, so it binds large fragments too weakly. A star marks what is adsorbed. Each fragment is alone in its cell on a clean face, where a film that grows is crowded and rough. Energies are electronic, with no zero-point energy unless they say so. The slab is Ti42Si84, with its lowest 70 atoms held, in a cell of 1.90 nm² by 30 Å, with a dipole correction. Its k-mesh is 2×2 shifted for structures and 2×2 shifted for energies, which are extrapolated from a Gaussian smearing of 0.2 eV. Each energy had a search for lower electronic states. rev-vdW-DF2's also tested for a magnet, and the other methods have spin only where it found one. Free molecules and solids were relaxed in rev-vdW-DF2 too, in cells and meshes of their own, and each method has one cutoff for them and the slab. Atoms count as bonded within 1.22 times the sum of their covalent radii plus 0.1 Å, and hollows of different stacking aren't told apart. Wavenumbers are with the slab held still, so by the reduced mass the stretch of a bond to one of its atoms is too low, by up to about half where that atom is much the lighter.", "search": "The learned potential PET-MAD relaxed 112 starts, which were made by docking it at random sites. It then tried 96 changes to the lowest. Another learned potential relaxed 144 more starts. DFT relaxed 4 of the proposed structures.", "known_errors": ["Against 9 binding energies of H, O and small molecules on Ru, Rh and Ir, derived from measurements, the mean absolute error was 0.33 eV (29% of the mean size) in rev-vdW-DF2, 0.49 (43%) in r²SCAN+rVV10, 0.33 (29%) in optB88-vdW and 0.29 (25%) in RPBE. In rev-vdW-DF2, all of them were too strong. RPBE's error is mostly that of NH₃ and two alkanes, which it binds too weakly or not at all. In rev-vdW-DF2, 7 differences between them of over 0.2 eV (0.61 on average) were 25% off, and 100% had the right sign. So rev-vdW-DF2 missed our pass mark (0.2 eV and 25%, with differences under 50% off and 85% right in sign). Trends between faces are barely tested. No measured case had a halogen, a precursor or a large ligand, or was on Mo or a compound.", "In all 26 whole reactions that were checked against tabulated enthalpies (of metal halides, carbonyls and RuO₄), all four methods put the way from the gaseous precursor to the film too far uphill, by a mean 1.6 to 1.9 eV a molecule (47% to 57% of the mean size). Their spread doesn't show this error, and how it's shared among the steps is unknown.", "A random 75 early fragments were searched again, about three times as hard and from another seed. In rev-vdW-DF2 that found a state over 0.1 eV lower (3% of a mean formation energy) in 6 of them, by at most 0.8 eV. The larger ones among them had had about 50 to 65 starts on PET-MAD, where later ones have 112."], "first_starts_that_became_something_else_on_PET-MAD": {"Ti(CH3CH(CH3)O)2(CH3C(CH3)O)* + CH3CH(CH3)O*": 23, "Ti(CH3CH(CH3)O)3* + CH3C(CH3)O*": 7}, "formation_energy_eV": {"reaction": "Ti(solid) + 12 CH4(g) + 4 H2O(g) → Ti(CH3CH(CH3)O)3(CH3C(CH3)O)* + 14.5 H2(g)", "rev-vdW-DF2": 2.42, "r²SCAN+rVV10": 3.06, "optB88-vdW": 1.81, "RPBE": 7.41, "range": "5.60 eV, 152% of their mean size (1.25 eV without RPBE)", "signs": "agree"}, "in_rev-vdW-DF2": {"bonded": "Ti to 1 Si and 1 Ti; O to 1 Si; C to 1 Si; O to 1 Ti", "bonds_to_the_slab_Å": {"Ti1–Si(s)": [2.7], "Ti1–Ti(s)": [3.3], "O23–Si(s)": [1.8], "C39–Si(s)": [1.95], "O44–Ti(s)": [2.1]}, "own_bonds_Å": {"C2–C6": 1.52, "C6–C8": 1.52, "Ti1–O12": 1.79, "C6–O12": 1.42, "C13–C17": 1.51, "C17–C19": 1.52, "Ti1–O23": 1.99, "C17–O23": 1.47, "C24–C28": 1.52, "C28–C30": 1.52, "Ti1–O34": 1.77, "C28–O34": 1.43, "C35–C39": 1.52, "C39–C40": 1.52, "Ti1–O44": 1.92, "C39–O44": 1.47}, "bader_charge_e": -0.98, "bader_charges_e": {"Ti1": 2.06, "C2": 0.03, "C6": 0.52, "C8": 0.02, "O12": -1.09, "C13": 0.03, "C17": 0.42, "C19": 0.02, "O23": -1.31, "C24": 0.02, "C28": 0.5, "C30": 0.03, "O34": -1.08, "C35": 0.01, "C39": -0.15, "C40": -0.0, "O44": -1.14}, "work_function_eV": {"clean": 4.95, "with_it": 3.72}, "d_band_centre_of_the_bonded_atoms_when_clean_eV": 1.02, "largest_move_of_a_slab_atom_Å": 0.42, "poses_and_their_eV_above_it_on_the_structures_mesh": [["Ti to 1 Si and 1 Ti; O to 1 Si; C to 1 Si; O to 1 Ti", 0.0], ["Ti to 1 Si and 1 Ti; O to 1 Si; C to 1 Si; O to 1 Ti", 0.13], ["Ti to 2 Si and 1 Ti; O to 1 Si (×2); C to 1 Si; O to 1 Ti", 0.15]], "structure_Å": "Ti1 0.00 0.00 2.22; C2 -1.76 0.04 5.91; H3 -0.74 0.12 6.30; H4 -2.46 0.42 6.67; H5 -1.98 -1.02 5.73; C6 -1.91 0.85 4.62; H7 -1.70 1.91 4.85; C8 -3.30 0.74 4.00; H9 -3.53 -0.30 3.74; H10 -3.36 1.34 3.08; H11 -4.06 1.10 4.70; O12 -0.93 0.43 3.68; C13 -2.14 -3.16 3.25; H14 -2.28 -2.36 3.98; H15 -2.26 -4.13 3.76; H16 -2.91 -3.08 2.47; C17 -0.75 -3.09 2.63; H18 -0.63 -3.89 1.89; C19 0.38 -3.14 3.64; H20 0.34 -4.10 4.18; H21 0.30 -2.33 4.37; H22 1.35 -3.08 3.13; O23 -0.66 -1.84 1.85; C24 3.85 -1.13 3.19; H25 4.80 -0.94 3.71; H26 3.42 -2.06 3.59; H27 4.07 -1.27 2.12; C28 2.90 0.04 3.39; H29 3.38 0.95 2.99; C30 2.54 0.25 4.86; H31 3.44 0.48 5.44; H32 1.83 1.09 4.97; H33 2.07 -0.65 5.27; O34 1.72 -0.17 2.62; C35 -1.10 3.59 2.16; H36 -1.19 3.18 3.18; H37 -0.93 4.67 2.25; H38 -2.05 3.43 1.64; C39 0.06 2.92 1.44; C40 1.30 2.97 2.33; H41 1.59 4.02 2.48; H42 2.15 2.45 1.87; H43 1.08 2.53 3.32; O44 -0.31 1.54 1.11; Ti(s) -0.99 0.95 -0.78; Si(s) -0.52 -1.56 0.08; Si(s) 0.45 3.58 -0.35"}, "run_times": ["a search for a fragment's poses with the learned potential PET-MAD (170 atoms): 1,698 s on 16 vCPUs (AMD EPYC).", "relaxations with a learned potential, and not DFT (170 atoms): 53 s on one shared H100.", "rev-vdW-DF2 relaxation of a slab, 5 runs (126 to 170 atoms): 64 to 1,244 s each on 16 vCPUs (AMD EPYC, Intel Xeon).", "rev-vdW-DF2 single point on a slab, with a search for lower electronic states, 3 runs (126 to 170 atoms): 69 to 683 s each on 16 vCPUs (AMD EPYC, Intel Xeon).", "r²SCAN+rVV10 single point on a slab, with a search for lower electronic states, 2 runs (126 to 170 atoms): 154 to 240 s each on 16 vCPUs (AMD EPYC, Intel Xeon).", "optB88-vdW single point on a slab, with a search for lower electronic states, 2 runs (126 to 170 atoms): 61 to 149 s each on 16 vCPUs (AMD EPYC, Intel Xeon).", "RPBE single point on a slab, with a search for lower electronic states, 2 runs (126 to 170 atoms): 65 to 106 s each on 16 vCPUs (AMD EPYC, Intel Xeon).", "rev-vdW-DF2 force constants of an adsorbate by finite differences in the DFT code, 8 runs (170 atoms): 1,168 to 3,661 s each on 16 vCPUs (AMD EPYC, Intel Xeon)."]}